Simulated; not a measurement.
{"formula": "ScAu5Zn4", "space_group": "P4/mmm", "property": "electric field gradients and quadrupole couplings", "method": {"name": "r²SCAN", "program": "dft", "known_error": "These runs use's own PAW data, which differ from the ground state's."}, "notes": ["The gradients are for atoms at rest. Vzz is the tensor's principal value of largest size. A coupling is the size of eQVzz/h, for the isotope's tabulated quadrupole moment Q (Stone, IAEA, INDC(NDS)-0833, 2021). A site's number counts its element's sites in the structure's order.", "Spin–orbit coupling is left out, which can move the gradients at and beside Au. In our tests it moved some heavy elements' by next to nothing, and Bi's in Bi₂Se₃ by over half."], "caution": "Some of these results are doubtful; see the notes after them.", "structure": {"cell": {"a": 3.196, "c": 15.986}, "sites": [["Sc", "1a", 0, 0, 0], ["Au", "1d", 0.5, 0.5, 0.5], ["Au", "2h", 0.5, 0.5, 0.1137], ["Au", "2h", 0.5, 0.5, 0.3076], ["Zn", "2g", 0, 0, 0.2112], ["Zn", "2g", 0, 0, 0.4044]], "relaxed_in": "r²SCAN", "starting_structure": "a calculated one from the Alexandria database"}, "values": {"sites": {"Sc": {"Vzz_1e21_V_per_m2": -0.85, "asymmetry": 0.0, "isotope": "45Sc", "quadrupole_coupling_size_MHz": 4.54, "highest_NQR_line_MHz": 0.974}, "Au1": {"Vzz_1e21_V_per_m2": -3.12, "asymmetry": 0.0, "Vzz_axis": "along c", "isotope": "197Au", "quadrupole_coupling_size_MHz": 41.3, "highest_NQR_line_MHz": 20.6}, "Au2": {"Vzz_1e21_V_per_m2": -6.67, "asymmetry": 0.0, "Vzz_axis": "along c", "isotope": "197Au", "quadrupole_coupling_size_MHz": 88.2, "highest_NQR_line_MHz": 44.1}, "Au3": {"Vzz_1e21_V_per_m2": -5.52, "asymmetry": 0.0, "Vzz_axis": "along c", "isotope": "197Au", "quadrupole_coupling_size_MHz": 72.9, "highest_NQR_line_MHz": 36.5}, "Zn1": {"Vzz_1e21_V_per_m2": null}, "Zn2": {"Vzz_1e21_V_per_m2": -0.13, "asymmetry": 0.0, "isotope": "67Zn", "quadrupole_coupling_size_MHz": 0.384, "highest_NQR_line_MHz": 0.115}}}, "ground_state": {"method": "r²SCAN", "program": "dft", "energy_above_hull_meV_per_atom": 46, "magnetic_order": "none"}, "notes_on_the_results": {"notes": ["In 10²¹ V/m², Vzz comes out as −0.04 (asymmetry 0.00) at Zn1. That isn't given as a value, since it changes much with the k-points.", "At Au1, a coarser mesh of k-points changes the gradient by 6%.", "At Au3, a coarser mesh of k-points changes the gradient by 9%.", "By Löwdin's projections in the DFT code, Au1's d orbitals hold 9.79 electrons, and dxy + dx²−y² − (dxz + dyz)/2 − dz² is 0.00, with z along the axis of Vzz; Au2's d orbitals hold 9.68 electrons, and dxy + dx²−y² − (dxz + dyz)/2 − dz² is +0.01, with z along the axis of Vzz; Au3's d orbitals hold 9.79 electrons, and dxy + dx²−y² − (dxz + dyz)/2 − dz² is 0.00, with z along the axis of Vzz. These counts move charge from anions to cations, so they compare only between sites with like neighbours, and to about 0.03 electron. A positive imbalance makes Vzz more positive, but uneven p orbitals, which aren't counted, often outweigh it.", "The gradient at Au1, Au2 and Au3 is less sure than the known error says. Those of linear gold(I) were 11 to 38% too small, and those of square-planar gold(III) up to 1.9 mm/s off, most of all where the measured one is near zero.", "At Sc and Zn2, a coarser mesh of k-points may change the gradient by up to a quarter, or by 0.04 × 10²¹ V/m² where it is small."]}, "run_times": {"this_property": ["r²SCAN single point with electric field gradients (10 atoms, 2,592 k-points): 2.1 min on 4 vCPUs (Intel Xeon).", "r²SCAN single point with electric field gradients on a coarser k-mesh as a check (10 atoms, 1,176 k-points): 46 s on 4 vCPUs (Intel Xeon).", "r²SCAN single point (10 atoms, 512 k-points): 28 s on 4 vCPUs (AMD EPYC).", "Together these used 14 vCPU-minutes."]}}